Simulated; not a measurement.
{"formula": "CrMn2SnN", "space_group": "P4/mmm", "property": "altermagnetism and spin splitting", "method": {"name": "r²SCAN", "program": "dft", "known_error": "Its classing of a given order agreed with a second analysis for all 137 antiferromagnets in our tests, so it is as sure as the calculated order and structure."}, "notes": ["The values leave out spin–orbit coupling.", "The remaining notes are on the crystal's structure and ground state.", "r²SCAN can give a metal moments that are too large, or that the real one lacks, and can choose the wrong order.", "r²SCAN's large moments on Mn made several metals' volumes over 5% too large in our tests."], "caution": "The crystal's structure or ground state is in some doubt; see the notes after the results.", "values": {"is_altermagnet": false, "largest_spin_moment_within_a_sphere_μB": 3.33}, "structure": {"cell": {"a": 4.098, "c": 4.136}, "sites": [["Cr", "1a", 0, 0, 0], ["Mn", "2e", 0, 0.5, 0.5], ["Sn", "1c", 0.5, 0.5, 0], ["N", "1b", 0, 0, 0.5]], "relaxed_in": "r²SCAN", "starting_structure": "a calculated one from the Alexandria database"}, "ground_state": {"method": "r²SCAN", "program": "dft", "energy_above_hull_meV_per_atom": 52, "magnetic_order": "antiferromagnetic"}, "notes_on_the_results": {"notes": ["In the calculated order, spins are opposed in all of the Mn–Mn pairs at 2.90 Å and in half of the Cr–Mn pairs at 2.91 Å. The real crystal's pattern can be another.", "It isn't an altermagnet, since a translation takes one spin's atoms to the other's, which makes the two spins' bands the same at every k-point. None of the orders that were searched is one.", "The remaining notes are on the crystal's structure and ground state.", "In its magnetic order, a distortion shifts atoms by up to 0.07 Å, which is averaged out in the structure that is given."]}}